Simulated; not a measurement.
{"formula": "K2Ti2O3Se2", "space_group": "C2/m", "property": "effective masses", "method": {"name": "r²SCAN without spin–orbit coupling or phonons, as the bare bands' conductivity masses, averaged over each edge's carriers at 300 K", "program": "The DFT code and BoltzTraP2 26.3.1"}, "notes": ["A carrier's mass is the harmonic mean over directions.", "The distance to the next band is the least at one k-point, among the states within 0.1 eV of the edge.", "Values are capped at 50 mₑ. A heavier mass is only rough, and the interpolation's noise can make it far too light.", "Coordinates of k are in the reciprocal axes of the conventional cell.", "The remaining notes are on the crystal's structure and ground state.", "The gap in r²SCAN is typically 20 to 30% too narrow, by our tests."], "caution": "Some of these results are doubtful; see the notes after them.", "structure": {"cell": {"a": 11.498, "b": 3.844, "c": 8.314, "beta": 96.51}, "sites": [["K", "4i", 0.4129, 0, 0.6926], ["Ti", "4i", 0.1507, 0, 0.935], ["O", "2a", 0, 0, 0], ["O", "4i", 0.3204, 0, 0.0138], ["Se", "4i", 0.1349, 0, 0.6541]], "relaxed_in": "r²SCAN", "starting_structure": "a calculated one, made by putting other elements into a structure from the Materials Project or the Crystallography Open Database and relaxing it with the learned potential PET-OMat"}, "values": {"electron_mass_mₑ": 5.2, "electron_masses_by_direction_mₑ": {"along b": 3.2, "at 2° from a": 4.1, "at 2° from the normal to the ab plane": "over 50"}, "electron_density_of_states_mass_mₑ": 6.5, "effective_density_of_conduction_states_at_300_K_per_cm3": 4.2e+20, "conduction_bottom_at": "zone-boundary point k = (0, 0, 0.5)", "distance_to_the_next_conduction_band_eV": 0.27, "hole_mass_mₑ": 1.3, "hole_masses_by_direction_mₑ": {"along b": 0.52, "at 17° from the normal to the bc plane": 4.9, "at 17° from c": 7.0}, "hole_density_of_states_mass_mₑ": 2.2, "effective_density_of_valence_states_at_300_K_per_cm3": 8.3e+19, "valence_top_at": "zone-boundary point k = (1, 0, −0.5)", "distance_to_the_next_valence_band_eV": 0.08}, "ground_state": {"method": "r²SCAN", "program": "dft", "energy_above_hull_meV_per_atom": 60, "magnetic_order": "none"}, "notes_on_the_results": {"notes": ["Electrons, whose edge lies at the zone-boundary point k = (0, 0, 0.5): 3.20 mₑ along b, 4.08 at 2° from a and 65 at 2° from the normal to the ab plane, with a harmonic mean of 5.23. Their density-of-states mass, with all bands and valleys, is 6.51 mₑ. At the edge's own wavevector, the next band lies 0.87 eV higher. Among the states within 0.1 eV of the edge, that vertical distance falls to about 0.27 eV."], "on_the_method": {"known_error": "We have no test on bands as narrow as its electrons', whose masses depend strongly on the functional, and whose real carriers often hop as small polarons, while in our tests the holes' masses of nine semiconductors were 13% off HSE06's."}}, "run_times": {"this_property": ["r²SCAN single point with band energies (9 atoms, 48 k-points, bands at 91 k-points): 13 s on 4 vCPUs (Intel Xeon).", "r²SCAN single point with band energies, 4 runs (9 atoms, 48 k-points): from 7 s (bands at 256 k-points) to 14 s (bands at 320 k-points) on 16 vCPUs (Intel Xeon), summing to 38 s.", "BoltzTraP2, band interpolation and Boltzmann transport (9 atoms, 5 bands, 601 irreducible k-points): 8 s on 4 vCPUs (AMD EPYC).", "Together these used 12 vCPU-minutes."]}}